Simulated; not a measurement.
{"material": "amorphous Si₇₂Y₂₈ oxynitride with 52% N", "nominal_atomic_percent": {"N": 31.0, "O": 28.62, "Si": 29.08, "Y": 11.31}, "how_its_cells_were_made": "The learned potential PET-MAD-S 1.6 cooled 6 melts of about 102 atoms (starting temperature 3900 to 4200 K) at 85 to 92 K/ps, with its pressure corrected to DFT's, to 45% of their starting temperature, and then to 300 K in a few ps. VASP, in r²SCAN+rVV10 without spin, then relaxed each glass's atoms and volume at 0 K. Springs kept the hot anions from pairing. So fast a quench leaves more disorder than a real glass has, and the composition may really crystallise or unmix.", "cell": "Number 4 of 6. One cell's values scatter about the glass's.", "atoms_in_the_cell": {"N": 32, "O": 30, "Si": 30, "Y": 12}, "structure": {"method": "A learned potential's quench, last relaxed in r²SCAN+rVV10 by our DFT code.", "cubic_cell_side_angstrom": 11.118, "positions_angstrom": {"N": [[7.94, 8.92, 0.66], [3.49, 0.28, 0.16], [7.08, 10.64, 2.22], [4.99, 0.92, 6.74], [10.38, 6.45, 8.97], [4.74, 5.91, 3.65], [10.28, 0.71, 7.13], [9.4, 6.27, 6.15], [0.12, 4.1, 10.23], [7.13, 2.08, 3.73], [10.04, 3.55, 7.19], [1.27, 2.23, 6.16], [4.91, 3.16, 0.44], [7.39, 2.41, 6.93], [1.33, 0.52, 1.84], [0.41, 4.77, 5.22], [8.1, 0.4, 10.89], [5.59, 6.49, 7.72], [5.5, 1.06, 9.16], [6.51, 4.67, 1.98], [5.91, 9.22, 6.51], [8.01, 4.9, 8.24], [0.3, 4.09, 2.06], [3.05, 7.4, 5.15], [1.31, 8.63, 9.16], [4.81, 1.05, 2.67], [6.18, 5.47, 10.39], [8.79, 3.76, 4.81], [6.12, 10.62, 4.58], [6.13, 7.49, 1.99], [10.13, 2.06, 0.74], [3.63, 8.54, 7.64]], "O": [[1.29, 9.02, 6.28], [1.92, 6.12, 3.27], [5.16, 9.6, 0.71], [9.28, 5.62, 0.5], [2.86, 4.35, 6.34], [5.92, 3.91, 5.16], [10.03, 7.35, 3.74], [0.34, 6.82, 0.01], [7.64, 11.09, 7.91], [3.34, 2.7, 8.53], [7.89, 7.25, 8.61], [8.79, 2.44, 9.27], [7.57, 2.99, 0.38], [9.67, 9.51, 7.96], [3.1, 4.91, 10.33], [1.99, 2.63, 0.21], [7.81, 5.96, 3.65], [2.42, 3.56, 3.9], [3.52, 7.64, 10.05], [3.36, 8.11, 2.39], [3.51, 10.13, 5.35], [2.13, 6.29, 7.96], [2.9, 0.12, 8.39], [10.05, 8.77, 10.52], [8.56, 10.27, 5.64], [5.88, 8.86, 9.15], [0.63, 0.41, 10.57], [3.07, 4.47, 1.71], [7.63, 8.09, 4.8], [9.92, 10.54, 1.62]], "Si": [[2.01, 0.89, 0.31], [9.95, 4.55, 5.75], [0.27, 3.32, 0.58], [6.47, 9.03, 1.52], [0.01, 7.83, 9.79], [10.87, 2.15, 6.7], [6.45, 1.14, 7.73], [7.14, 9.51, 5.36], [5.36, 8.17, 7.75], [5.0, 10.6, 5.86], [10.49, 5.55, 10.49], [3.35, 3.72, 0.23], [8.71, 1.96, 10.8], [8.49, 3.3, 7.94], [6.29, 6.11, 2.88], [1.75, 4.55, 2.74], [7.3, 2.98, 5.21], [6.32, 0.63, 3.34], [8.72, 6.93, 4.64], [1.71, 3.66, 5.42], [2.58, 7.62, 8.7], [9.06, 10.74, 7.1], [10.97, 0.51, 1.04], [2.89, 8.78, 6.09], [6.72, 5.92, 8.86], [8.35, 10.53, 1.11], [4.03, 1.3, 8.22], [6.31, 4.18, 0.35], [3.4, 6.99, 3.56], [9.05, 6.27, 7.92]], "Y": [[9.65, 7.61, 1.33], [0.71, 6.97, 5.18], [0.84, 10.48, 8.0], [3.38, 10.48, 2.3], [1.89, 4.24, 8.54], [4.02, 9.85, 9.8], [5.66, 1.01, 0.37], [4.91, 3.29, 3.13], [4.42, 6.65, 0.51], [4.58, 5.5, 5.97], [8.05, 9.36, 9.53], [8.65, 3.81, 2.55]]}}, "density": {"method": "The volume that VASP's r²SCAN+rVV10 gave after the learned potential's quench.", "known_error": "It was 4% from the measured density (root mean square) in 45 oxide glasses and dense films.", "g_per_cm3": 3.43}, "thermal_conductivity": {"method": "Calculated by the harmonic theory of Allen and Feldman, in r²SCAN+rVV10 without spin, by our plane-wave PAW DFT code. That relaxed the cell's atoms again at its volume, to 0.003 eV/Å, and found its force constants by perturbation theory, at 500 eV and Γ. They were interpolated to 4×4×4 wavevectors, with the long-ranged forces of the Born charges. A mode's diffusivity sums its couplings to the others by the heat flux, and we gave that sum's delta function a Gaussian's standard deviation of 1.4 meV, which is four spacings of the lower half of the modes. The modes have Bose–Einstein statistics, and the structure is frozen at every temperature. Anharmonicity, the long free paths of sound waves, any electrons' heat and a film's interfaces are left out.", "known_error": "It usually reads low, and it failed its check on films. For about 55 bulk oxide glasses at room temperature, it gave a median 0.8 of the measured value, and 0.65 to 1.1 for eight in ten. About a quarter of those were measured as diffusivities, which we multiplied by our own heat capacities. For 19 oxide and nitride films the median was 0.8 too, but that range was 0.5 to 1.6, and it predicted the changes between one laboratory's films no better than assuming none. In–Zn and In–Ga–Zn oxides read 0.45 to 0.75, and no oxide of Hf or Zr could be checked. Other temperatures are nearly unchecked, and the cold values can be much lower still, as Si₃N₄'s was at 100 K.", "at_300_k_w_per_m_k": 0.801, "along_x_y_and_z_at_300_k_w_per_m_k": [0.815, 0.829, 0.758], "by_temperature_w_per_m_k": {"100 K": 0.372, "150 K": 0.532, "200 K": 0.649, "250 K": 0.735, "300 K": 0.801, "400 K": 0.889, "500 K": 0.943, "600 K": 0.977}}, "dielectric_response": {"method": "Perturbation theory in r²SCAN+rVV10 by our DFT code, on a shifted 2×2×2 mesh, with the ions' part from the harmonic modes at Γ. One soft mode can dominate that part in a cell.", "known_error": "These weren't themselves checked against measurements. In 356 oxide cells both constants were a median 2% above those of a method in VASP, whose static constant erred by about 25% against measured oxides. That one was 1.6 to 1.8 times too high for five of nine films with much La or Zr, and only 0.4 to 0.6 of the four highest measured constants, those of Nb₂O₅, SrTa₂O₆, LaLuO₃ and a bismuth borate.", "electronic_dielectric_constant": 3.55, "static_dielectric_constant": 10.8, "mean_born_charges_e": {"N": -2.38, "O": -2.04, "Si": 3.13, "Y": 3.64}}, "run_times": ["r²SCAN+rVV10 relaxation, perturbation theory with a field and Allen–Feldman sums in our DFT code (104 atoms): 551 s on 16 vCPUs (AMD EPYC)."]}